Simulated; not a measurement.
{"formula": "K2MgH4", "space_group": "I4/mmm", "property": "point defect", "of": {"defect": "K on Mg's site"}, "method": {"name": "r²SCAN supercell at one k-point, searched from several starting structures in PBEsol, corrected for its size, and set against HSE06's band edges", "program": "VASP 6.6.1, with our DFT code for the band edges and the permittivity, and pydefect 0.10.1 for the correction"}, "notes": ["Charges from +1 to −1 were calculated, in a supercell of 63 atoms whose images lie 10.9 Å apart. There, at one mean-value k-point, away from Γ, VASP relaxed ten defect structures with PBEsol, and then, with r²SCAN, the best at each charge that the defect held. A relaxation stops, often at its first step in the second functional, once it is predicted to gain under 4 meV more in the first or 8 meV in the second, and that gain is counted. One that runs out of steps may have up to 50 meV left. The size correction (after Kumagai and Oba) uses a static permittivity of 6.4 to 7.6 by axis.", "This K has no valence electron left to give once the defect's charge is −1, so at +1 the further holes are on the host's atoms. Only the nearest neighbours are listed, so longer bonds may be left out. HSE06 often makes so wide a gap too narrow, by a few tenths of an eV or, in the widest, by over 2 eV, so levels may lie further from one edge or both than is given, and one just inside the true gap may be missed. The edges' error also passes into the formation energies of charged states, and of those with a shallow or localised carrier.", "The remaining notes are on the crystal's structure and ground state.", "The gap in r²SCAN is typically 20 to 30% too narrow, by our tests."], "caution": "Some of these results are doubtful; see the notes after them.", "structure": {"cell": {"a": 4.009, "c": 13.529}, "sites": [["K", "4e", 0, 0, 0.3558], ["Mg", "2a", 0, 0, 0], ["H", "4c", 0, 0.5, 0], ["H", "4e", 0, 0, 0.1479]], "relaxed_in": "r²SCAN", "starting_structure": "a measured one, of the deuterated compound, from the Crystallography Open Database"}, "values": {"host_band_gap_eV": 4.51, "stable_charges": [1, -1], "further_charges_may_be_stable": true, "transition_levels": [{"charges": "+1/-1", "above_valence_band_eV": 1.84, "below_conduction_band_eV": 2.67}], "formation_energy_with_fermi_level_at_valence_band_top_eV": {"+1": 1.02, "-1": 4.7}, "formation_energy_with_fermi_level_in_mid_gap_eV": 2.45, "growth_for_these_energies": {"chemical_potentials_from_elements_at_0_K_eV": {"K": 0.0, "Mg": 0.0}, "in_equilibrium_with": ["elemental K", "elemental Mg"]}}, "ground_state": {"method": "r²SCAN", "program": "our DFT code", "energy_above_hull_meV_per_atom": 0, "magnetic_order": "none"}, "notes_on_the_results": {"notes": ["Aligned by the mean electrostatic potential, HSE06's valence-band top lies 0.38 eV below r²SCAN's, and its conduction-band bottom 0.13 eV above r²SCAN's, whose gap is 4.00 eV with the supercell's settings. Unless it is said below, a deep level stays put while those edges move, so its depth changes by that edge's shift.", "The level (+1/−1) is where those two charges cross, but the charge 0 may be stable between them, since the search for a trapped hole found only one that has at most a quarter of its orbital on any one atom, and whose depth this method can't give. Such a carrier can still be a small polaron that one atom shares with its neighbours. By r²SCAN or r²SCAN+rVV10, with the self-interaction taken out, most that we examined had over two thirds of their orbital on seven atoms. The charge of +1 may not be stable at all, since the state at a charge of 0 may lie lower.", "At a charge of −1, it has 6 H at 2.31 to 2.48 Å, where Mg had 6 H at 2.00 Å. At a charge of +1, it has 6 H at 2.40 to 2.49 Å, where Mg had 6 H at 2.00 Å, and lies 0.3 Å off the site, and 2 H atoms have moved 1.6 to 1.7 Å off their sites, and two H have formed a bond of 0.77 Å.", "By these energies the crystal can't form from H₂ at 1000 K and 1 bar (−0.71 eV for H), so the growth that needs the least of that gas is taken, whether or not it is the best.", "These further numbers aren't settled. A state at a charge of 0 isn't counted, since a carrier might trap itself more deeply. If it is counted, then by r²SCAN's own states, at +1, 0 and −1, the metastable (0/−1) lies 0.94 eV above the valence-band top. At a charge of 0 the search for a trapped hole found one that is bound by 1.45 eV, but only 18% of it lies on its leading atom. The distortion that traps the hole costs 2.52 eV, so that its light would peak at 0.54 eV.", "The supercell's shape and volume were held, and the strain around this K reaches its images, so the formation energies may be too high or too low."], "on_the_method": {"known_error": "This sort of defect wasn't checked systematically, but donors' levels deeper than 0.1 eV were 0.4 eV from measured ones on average, and anion vacancies' 0.6 eV; formation energies were 0.5 eV off for Schottky and Frenkel pairs, nearly all in halides, and a like calculation of neutral oxygen vacancies was 0.8 eV off."}}, "run_times": {"this_property": ["Our DFT code, r²SCAN single point (7 atoms, 100 k-points): 4 s on 4 vCPUs (AMD EPYC).", "Our DFT code, HSE06 single point with band energies (7 atoms, 75 k-points, bands at 5 k-points): 17 s on 16 vCPUs (AMD EPYC).", "Our DFT code, r²SCAN single point with band energies (7 atoms, 147 k-points, bands at 4 k-points): 4 s on 4 vCPUs (AMD EPYC).", "Our DFT code, r²SCAN DFPT Γ-point phonons, permittivity and Born charges with their ground state (7 atoms, 100 k-points, further k-points of its own for the field's response): 17 s on 4 vCPUs (AMD EPYC).", "pydefect, finite-size charge corrections, 25 runs: 2 to 4 s each on 4 vCPUs, summing to 61 s.", "Its runs, timed or not, include those on the perfect crystal, and any on an element, but not those behind its hull of competing phases."]}}